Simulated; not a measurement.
{"formula": "La6Ga11NbO28", "space_group": "C2", "property": "electric field gradients and quadrupole couplings", "method": {"name": "r²SCAN", "program": "dft", "known_error": "In our tests on 74 crystals, 83 quadrupole couplings of various elements lay typically 10% from the measured ones, and within 25% four times in five, though small ones can be far off."}, "notes": ["The gradients are for atoms at rest. Vzz is the tensor's principal value of largest size. A coupling is the size of eQVzz/h, for the isotope's tabulated quadrupole moment Q (Stone, IAEA, INDC(NDS)-0833, 2021). A site's number counts its element's sites in the structure's order.", "The remaining notes are on the crystal's structure and ground state.", "In a wide-gap oxide of Ti, V, Nb, Ta, Mo or W, the gap in r²SCAN is typically 0 to 15% below the measured edge of absorption, by our tests."], "caution": "Some of these results are doubtful; see the notes after them.", "values": {"sites": {"La1": {"Vzz_1e21_V_per_m2": -12.4, "asymmetry": 0.58, "isotope": "139La", "quadrupole_coupling_size_MHz": 61.7, "highest_NQR_line_MHz": 12.8}, "La2": {"Vzz_1e21_V_per_m2": -7.54, "asymmetry": 0.82, "isotope": "139La", "quadrupole_coupling_size_MHz": 37.6, "highest_NQR_line_MHz": 7.47}, "La3": {"Vzz_1e21_V_per_m2": -11.8, "asymmetry": 0.46, "isotope": "139La", "quadrupole_coupling_size_MHz": 58.9, "highest_NQR_line_MHz": 12.3}, "La4": {"Vzz_1e21_V_per_m2": 9.09, "asymmetry": 0.82, "isotope": "139La", "quadrupole_coupling_size_MHz": 45.3, "highest_NQR_line_MHz": 9.01}, "Ga1": {"Vzz_1e21_V_per_m2": -3.11, "asymmetry": 0.03, "Vzz_axis": "along c", "isotope": "69Ga", "quadrupole_coupling_size_MHz": 12.8, "highest_NQR_line_MHz": 6.42}, "Ga2": {"Vzz_1e21_V_per_m2": -6.3, "asymmetry": 0.81, "Vzz_axis": "towards a neighbouring O", "isotope": "69Ga", "quadrupole_coupling_size_MHz": 26.1, "highest_NQR_line_MHz": 14.4}, "Ga3": {"Vzz_1e21_V_per_m2": -6.35, "asymmetry": 0.55, "Vzz_axis": "towards a neighbouring O", "isotope": "69Ga", "quadrupole_coupling_size_MHz": 26.2, "highest_NQR_line_MHz": 13.8}, "Ga4": {"Vzz_1e21_V_per_m2": -6.18, "asymmetry": 0.58, "Vzz_axis": "towards a neighbouring O", "isotope": "69Ga", "quadrupole_coupling_size_MHz": 25.6, "highest_NQR_line_MHz": 13.5}, "Ga5": {"Vzz_1e21_V_per_m2": -5.28, "asymmetry": 0.31, "Vzz_axis": "towards a neighbouring O", "isotope": "69Ga", "quadrupole_coupling_size_MHz": 21.8, "highest_NQR_line_MHz": 11.1}, "Ga6": {"Vzz_1e21_V_per_m2": -5.65, "asymmetry": 0.26, "Vzz_axis": "along c (towards a neighbouring O)", "isotope": "69Ga", "quadrupole_coupling_size_MHz": 23.4, "highest_NQR_line_MHz": 11.8}, "Nb": {"Vzz_1e21_V_per_m2": -5.2, "asymmetry": 0.17, "isotope": "93Nb", "quadrupole_coupling_size_MHz": 40.2, "highest_NQR_line_MHz": 6.69}, "O1": {"Vzz_1e21_V_per_m2": 5.8, "asymmetry": 0.51, "isotope": "17O", "quadrupole_coupling_size_MHz": 3.59, "highest_NQR_line_MHz": 1.03}, "O2": {"Vzz_1e21_V_per_m2": 5.04, "asymmetry": 0.41, "isotope": "17O", "quadrupole_coupling_size_MHz": 3.12, "highest_NQR_line_MHz": 0.907}, "O3": {"Vzz_1e21_V_per_m2": 5.09, "asymmetry": 0.4, "isotope": "17O", "quadrupole_coupling_size_MHz": 3.15, "highest_NQR_line_MHz": 0.918}, "O4": {"Vzz_1e21_V_per_m2": 4.97, "asymmetry": 0.74, "isotope": "17O", "quadrupole_coupling_size_MHz": 3.07, "highest_NQR_line_MHz": 0.849}, "O5": {"Vzz_1e21_V_per_m2": 5.63, "asymmetry": 0.58, "isotope": "17O", "quadrupole_coupling_size_MHz": 3.48, "highest_NQR_line_MHz": 0.989}, "O6": {"Vzz_1e21_V_per_m2": -4.66, "asymmetry": 0.98, "isotope": "17O", "quadrupole_coupling_size_MHz": 2.88, "highest_NQR_line_MHz": 0.765}, "O7": {"Vzz_1e21_V_per_m2": 5.68, "asymmetry": 0.49, "isotope": "17O", "quadrupole_coupling_size_MHz": 3.51, "highest_NQR_line_MHz": 1.01}, "O8": {"Vzz_1e21_V_per_m2": 5.12, "asymmetry": 0.4, "isotope": "17O", "quadrupole_coupling_size_MHz": 3.17, "highest_NQR_line_MHz": 0.924}, "O9": {"Vzz_1e21_V_per_m2": 4.83, "asymmetry": 0.83, "isotope": "17O", "quadrupole_coupling_size_MHz": 2.99, "highest_NQR_line_MHz": 0.813}, "O10": {"Vzz_1e21_V_per_m2": 4.74, "asymmetry": 0.91, "isotope": "17O", "quadrupole_coupling_size_MHz": 2.94, "highest_NQR_line_MHz": 0.787}, "O11": {"Vzz_1e21_V_per_m2": 6.13, "asymmetry": 0.01, "isotope": "17O", "quadrupole_coupling_size_MHz": 3.8, "highest_NQR_line_MHz": 1.14}, "O12": {"Vzz_1e21_V_per_m2": 5.89, "asymmetry": 0.02, "isotope": "17O", "quadrupole_coupling_size_MHz": 3.65, "highest_NQR_line_MHz": 1.09}, "O13": {"Vzz_1e21_V_per_m2": 4.68, "asymmetry": 0.87, "isotope": "17O", "quadrupole_coupling_size_MHz": 2.9, "highest_NQR_line_MHz": 0.783}, "O14": {"Vzz_1e21_V_per_m2": 4.84, "asymmetry": 0.88, "isotope": "17O", "quadrupole_coupling_size_MHz": 3.0, "highest_NQR_line_MHz": 0.809}}}, "structure": {"cell": {"a": 17.583, "b": 8.239, "c": 10.249, "beta": 125.61}, "sites": [["La", "2a", 0, 0, 0], ["La", "2b", 0, 0.9855, 0.5], ["La", "4c", 0.21, 0.6293, 0.2093], ["La", "4c", 0.2141, 0.6296, 0.7145], ["Ga", "2a", 0, 0.4182, 0], ["Ga", "4c", 0.0039, 0.6563, 0.2448], ["Ga", "4c", 0.1187, 0.2954, 0.363], ["Ga", "4c", 0.1218, 0.3008, 0.8783], ["Ga", "4c", 0.1642, 0.9199, 0.8986], ["Ga", "4c", 0.1688, 0.9156, 0.4028], ["Nb", "2b", 0, 0.4164, 0.5], ["O", "4c", 0.0364, 0.2376, 0.9149], ["O", "4c", 0.0414, 0.2368, 0.4256], ["O", "4c", 0.0687, 0.57, 0.453], ["O", "4c", 0.0695, 0.8009, 0.7272], ["O", "4c", 0.073, 0.5612, 0.9512], ["O", "4c", 0.0771, 0.8004, 0.2244], ["O", "4c", 0.1073, 0.4557, 0.2303], ["O", "4c", 0.1103, 0.445, 0.7265], ["O", "4c", 0.1541, 0.1193, 0.8079], ["O", "4c", 0.1553, 0.1136, 0.3063], ["O", "4c", 0.1655, 0.9141, 0.5755], ["O", "4c", 0.1683, 0.9206, 0.0785], ["O", "4c", 0.2254, 0.3363, 0.5719], ["O", "4c", 0.2311, 0.3375, 0.0806]], "relaxed_in": "r²SCAN", "starting_structure": "a calculated one from the Materials Project"}, "ground_state": {"method": "r²SCAN", "program": "dft", "energy_above_hull_meV_per_atom": 6, "magnetic_order": "none"}, "notes_on_the_results": {"notes": ["By Löwdin's projections, Ga2's p orbital along the axis of Vzz holds 0.45 electrons, and the two across it 0.42 each on average; Ga3's p orbital along the axis of Vzz holds 0.45 electrons, and the two across it 0.42 each on average; Ga4's p orbital along the axis of Vzz holds 0.45 electrons, and the two across it 0.42 each on average. These counts move charge from anions to cations, so they compare only between sites with like neighbours, and to about 0.03 electron. In our tests an imbalance of under 0.2 electron followed the gradient poorly.", "Where the asymmetry is near 1, Vzz's sign and axis say little.", "The remaining notes are on the crystal's structure and ground state.", "The crystal's relaxation began in space group P1 with 46 atoms in the primitive cell, and ended within 0.03 Å of the higher symmetry of space group C2.", "Learned potentials relaxed some other structures of this formula and put them higher, and DFT didn't calculate them, so one may still be lower."]}, "run_times": {"this_property": ["r²SCAN single point with electric field gradients (46 atoms, 80 k-points): 67 s on 16 vCPUs (AMD EPYC).", "r²SCAN single point (46 atoms, 80 k-points): 92 s on 16 vCPUs (AMD EPYC).", "Together these used 42 vCPU-minutes."]}}